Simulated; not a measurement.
{"formula": "Au3Ga", "space_group": "Cmcm", "property": "Mössbauer parameters", "of": {"nucleus": "197Au"}, "method": {"name": "r²SCAN", "program": "dft", "known_error": "Those of linear gold(I) were 11 to 38% too small, and those of square-planar gold(III) up to 1.9 mm/s off, most of all where the measured one is near zero."}, "notes": ["Spin–orbit coupling is left out, which can move the gradients at and beside Au. In our tests it moved some heavy elements' by next to nothing, and Bi's in Bi₂Se₃ by over half."], "structure": {"cell": {"a": 3.287, "b": 11.663, "c": 7.282}, "sites": [["Au", "4c", 0, 0.0572, 0.25], ["Au", "8f", 0, 0.3791, 0.0553], ["Ga", "4c", 0, 0.7466, 0.25]], "relaxed_in": "r²SCAN", "starting_structure": "a calculated one from the Alexandria database"}, "values": {"sites": {"Au1": {"isomer_shift_mm_per_s": null, "quadrupole_splitting_mm_per_s": 1.24, "Vzz_1e21_V_per_m2": 10.9, "asymmetry": 0.69, "Vzz_axis": "along b"}, "Au2": {"isomer_shift_mm_per_s": null, "quadrupole_splitting_mm_per_s": -1.57, "Vzz_1e21_V_per_m2": -14.8, "asymmetry": 0.07, "Vzz_axis": "at 46° to its shortest bond (to Ga)"}}}, "ground_state": {"method": "r²SCAN", "program": "dft", "energy_above_hull_meV_per_atom": 23, "magnetic_order": "none"}, "notes_on_the_results": {"notes": ["The parameters are for atoms at rest. Velocities are for the γ ray of 77.3 keV. The splitting has the sign of eQVzz, for the ground level's tabulated quadrupole moment Q of +547 mb (Stone, IAEA, INDC(NDS)-0833, 2021). A site's number counts its element's sites in the structure's order.", "At Au1 the isomer shift comes out as −0.25 mm/s.", "At Au2 the isomer shift comes out as +1.25 mm/s.", "By Löwdin's projections in the DFT code, Au1's d orbitals hold 9.73 electrons, and dxy + dx²−y² − (dxz + dyz)/2 − dz² is +0.01, with z along the axis of Vzz; Au2's d orbitals hold 9.68 electrons, and dxy + dx²−y² − (dxz + dyz)/2 − dz² is +0.04, with z along the axis of Vzz. These counts move charge from anions to cations, so they compare only between sites with like neighbours, and to about 0.03 electron. A positive imbalance makes Vzz more positive, but uneven p orbitals, which aren't counted, often outweigh it.", "The isomer shift is against a source in Pt, from the density at the nucleus by a straight line that is fitted to the measured shifts of 12 sites. It misses those by nearly a fifth of their range, so the shift isn't given as a value."]}, "run_times": {"this_property": ["r²SCAN single point with electric field gradients (8 atoms, 2,880 k-points): 86 s on 4 vCPUs (Intel Xeon).", "r²SCAN single point with electric field gradients on a coarser k-mesh as a check (8 atoms, 1,470 k-points): 94 s on 4 vCPUs (Intel Xeon).", "r²SCAN single point (8 atoms, 600 k-points): 34 s on 4 vCPUs (AMD EPYC).", "Together these used 14 vCPU-minutes."]}}